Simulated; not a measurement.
{"formula": "Y8C3S", "space_group": "R-3m", "property": "electric field gradients and quadrupole couplings", "method": {"name": "r²SCAN+rVV10", "program": "dft", "known_error": "In our tests on 74 crystals, none a known magnet or with a U, 83 quadrupole couplings lay typically 10% from the measured ones, but small ones can be far off, and in four salts with nearly degenerate d orbitals Fe's Mössbauer splittings were mostly 1.6 to 3 times too large."}, "notes": ["The gradients are for atoms at rest. Vzz is the tensor's principal value of largest size. A coupling is the size of eQVzz/h, for the isotope's tabulated quadrupole moment Q (Stone, IAEA, INDC(NDS)-0833, 2021). A site's number counts its element's sites in the structure's order.", "The gradients are those of the magnetic state, whose order, uneven filling of the orbitals or slight distortion can give a site a gradient or an asymmetry that the structure's symmetry forbids. Where it makes a site's atoms differ, the largest is given. An NQR line leaves out the hyperfine field of that order, which would split it."], "caution": "Some of these results are doubtful; see the notes after them.", "values": {"sites": {"Y1": {"Vzz_1e21_V_per_m2": -1.23, "asymmetry": 0.0}, "Y2": {"Vzz_1e21_V_per_m2": 4.17, "asymmetry": 0.07}, "C": {"Vzz_1e21_V_per_m2": 0.42, "asymmetry": 0.7}, "S": {"Vzz_1e21_V_per_m2": 2.03, "asymmetry": 0.0, "Vzz_axis": "along c", "isotope": "33S", "quadrupole_coupling_size_MHz": 3.41, "highest_NQR_line_MHz": 1.71}}}, "structure": {"cell": {"a": 7.353, "c": 18.322}, "sites": [["Y", "6c", 0, 0, 0.2398], ["Y", "18h", 0.1549, 0.8451, 0.0905], ["C", "9d", 0.5, 0, 0.5], ["S", "3b", 0, 0, 0.5]], "relaxed_in": "r²SCAN+rVV10", "starting_structure": "a calculated one from the Alexandria database"}, "ground_state": {"method": "r²SCAN+rVV10", "program": "dft", "energy_above_hull_meV_per_atom": 49, "magnetic_order": "ferromagnetic", "kind_of_order_is_decided_in_this_method": false}, "notes_on_the_results": {"notes": ["By Löwdin's projections, S's p orbital along the axis of Vzz holds 1.54 electrons, and the two across it 1.55 each on average. These counts move charge from anions to cations, so they compare only between sites with like neighbours, and to about 0.03 electron. In our tests an imbalance of under 0.2 electron followed the gradient poorly.", "At Y1, Y2 and C, a coarser mesh of k-points may change the gradient by up to a quarter, or by 0.04 × 10²¹ V/m² where it is small.", "The remaining notes are on the crystal's structure and ground state.", "The magnetic order is undecided, since the lowest states are too close to rank with confidence. DFT often gives a metal weak moments that the real one lacks, so this one's may not be real."]}, "run_times": {"this_property": ["r²SCAN+rVV10 single point with electric field gradients, 2 runs (12 atoms, spin-polarised): 38 s (7×7×7 k-mesh) and 54 s (9×9×9 k-mesh) on 16 vCPUs (AMD EPYC).", "r²SCAN+rVV10 single point (12 atoms, 7×7×7 k-mesh, spin-polarised): 39 s on 16 vCPUs (AMD EPYC).", "Together these used 35 vCPU-minutes."]}}